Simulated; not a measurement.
{"formula": "RbZn4(BO3)3", "space_group": "P2/c", "property": "spin–orbit splittings at the band edges", "method": {"name": "r²SCAN with spin–orbit coupling", "program": "dft", "known_error": "In our tests on 11 semiconductors with no atom heavier than tellurium, r²SCAN's split-off energies were typically 5% under the measured ones (in Carrier and Wei, arXiv:cond-mat/0403409), while its gaps are usually too narrow, and its spin splittings have had only one test against measurement (Sakano et al., arXiv:1205.3005)."}, "notes": ["The bands, and so the gap, were made self-consistent with spin–orbit coupling, with no atom moved.", "The crystal has an inversion, which with time reversal keeps every level twofold, so no band's spins are split.", "Coordinates of k are in the reciprocal axes of the conventional cell.", "The remaining notes are on the crystal's structure and ground state.", "The gap in r²SCAN is typically 20 to 30% too narrow, by our tests."], "values": {"r²SCAN_gap_without_the_coupling_eV": 3.44, "r²SCAN_gap_with_the_coupling_eV": 3.44, "valence_top_at": "zone-boundary point k = (0.5, 0.5, −0.5)", "conduction_bottom_at": "Γ", "valence_spin_splitting_meV": 0, "valence_spin_splitting_coefficient_α_eV_Å": 0, "conduction_spin_splitting_meV": 0, "conduction_spin_splitting_coefficient_α_eV_Å": 0}, "structure": {"cell": {"a": 6.854, "b": 5, "c": 12.696, "beta": 92.46}, "sites": [["Rb", "2e", 0, 0.2289, 0.25], ["Zn", "4g", 0.209, 0.3348, 0.5609], ["Zn", "4g", 0.487, 0.1494, 0.1246], ["B", "2f", 0.5, 0.6538, 0.25], ["B", "4g", 0.1897, 0.1531, 0.9535], ["O", "2f", 0.5, 0.3773, 0.25], ["O", "4g", 0.0436, 0.2525, 0.8914], ["O", "4g", 0.2628, 0.1057, 0.4381], ["O", "4g", 0.2737, 0.2956, 0.0378], ["O", "4g", 0.4065, 0.2087, 0.669]], "relaxed_in": "r²SCAN", "starting_structure": "a measured one from the Crystallography Open Database"}, "ground_state": {"method": "r²SCAN", "program": "dft", "energy_above_hull_meV_per_atom": 4, "magnetic_order": "none"}, "notes_on_the_results": {"notes": ["Without the coupling, neither edge is a threefold level that lies clear of the other bands, so no split-off energy is given."]}, "run_times": {"this_property": ["r²SCAN+SOC single point with band energies (34 atoms, 24 k-points, with a search for the band edges over many further k-points): 26 s on 16 vCPUs (AMD EPYC)."]}}